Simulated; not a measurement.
{"formula": "Sc4SiSe3", "space_group": "I4/mmm", "property": "plasma frequency and Fermi velocity", "method": {"name": "r²SCAN", "program": "The DFT code and BoltzTraP2 26.3.1", "known_error": "In our tests on 28 metals, its plasma frequencies missed the measured ones by 13% in the median and were mostly too high, most of all in the magnets Fe and FeSn, at 1.7 and 2.6 times the measured."}, "notes": ["BoltzTraP2 interpolated the bands from 301 irreducible k-points. The sums over the Fermi surface are at 300 K, without spin–orbit coupling. The plasma frequency is Drude's, unscreened. All electrons are taken to have one mean free path λ, which isn't calculated. Correlations that make electrons heavier are left out."], "values": {"plasma_frequency_eV": 4.07, "rms_fermi_velocity_1e5_m_per_s": 5.61, "resistivity_times_mean_free_path_1e-16_ohm_m2": 17.3, "lowest_plasma_frequency_eV": 3.07, "highest_plasma_frequency_eV": 4.49, "resistivity_times_mean_free_path_along_best_axis_1e-16_ohm_m2": 14.7, "resistivity_times_mean_free_path_along_worst_axis_1e-16_ohm_m2": 27.2}, "structure": {"cell": {"a": 5.449, "c": 11.011}, "sites": [["Sc", "4c", 0, 0.5, 0], ["Sc", "4e", 0, 0, 0.2375], ["Si", "2a", 0, 0, 0], ["Se", "2b", 0, 0, 0.5], ["Se", "4d", 0, 0.5, 0.25]], "relaxed_in": "r²SCAN", "starting_structure": "a calculated one from the Alexandria database"}, "ground_state": {"method": "r²SCAN", "program": "dft", "energy_above_hull_meV_per_atom": 3, "magnetic_order": "none"}, "notes_on_the_results": {"notes": ["The plasma frequency is 4.49 eV in the ab plane and 3.07 along c, with a root mean square of 4.07.", "The resistivity times λ is 14.7 × 10⁻¹⁶ Ω m² in the ab plane and 27.2 along c, with a harmonic mean of 17.3."]}, "run_times": {"this_property": ["r²SCAN single point with band energies, 2 runs (8 atoms, 245 k-points): 8 s (bands at 50 k-points) and 13 s (bands at 153 k-points) on 4 vCPUs (AMD EPYC).", "r²SCAN single point with band energies, 3 runs (8 atoms, 245 k-points): from 10 s (bands at 320 k-points) to 12 s (bands at 301 k-points) on 16 vCPUs (AMD EPYC), summing to 33 s.", "BoltzTraP2, band interpolation and Boltzmann transport, 3 runs (8 atoms, 4 bands): from 5 s (50 irreducible k-points) to 5 s (301 irreducible k-points) on 4 vCPUs (AMD EPYC), summing to 15 s.", "Together these used 11 vCPU-minutes."]}}